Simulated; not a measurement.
{"material": "amorphous Ta₅₈Al₄₂ oxide", "family": "optical oxide films and glasses", "design": {"base": "Ta", "second": "Al", "second_percent": 42, "third": null, "third_percent": 0, "fourth": null, "fourth_percent": 0}, "nominal_atomic_percent": {"Al": 13.64, "O": 67.53, "Ta": 18.83}, "method": "One cell of this glass, which learned potentials quenched from the melt and DFT then relaxed. One cell's values scatter about the glass's. Springs kept the hot anions from pairing. So fast a quench leaves more disorder than a real glass has, and the composition may really crystallise or unmix. VASP then calculated the cells in r²SCAN+rVV10 at one k-point, without spin. A cell counts as relaxed if no force is over 0.15 eV/Å. A learned potential proposes how the ions follow a strain or a field, and directions in which it slides are pinned. That can leave one cell's modulus a fifth too high. The moduli are Voigt's averages, an upper bound. Neighbours are counted within 1.32 times the cation's usual distance to its three nearest anions, and their means are over the cations. The mean bond length averages each kind of bond's median. The formation energy is from the elements' crystals and molecules, whose runs had their own cutoff and k-meshes, with no correction. The electrons' responses are plain r²SCAN's. The spectrum is of independent electrons on a finer mesh, with the empty bands raised by HSE06's shift. Tauc's line is fitted where α is 30,000 to 200,000 per cm, and no gap is given where it ends well below the cells' lowest transitions. The index is at 633 nm, from ε∞ in a finite field, with that spectrum's dispersion.", "check_against_measurements": {"summary": "Against measurements on dense films and bulk glasses of oxides and oxynitrides, this method's mean error, and its root-mean-square error in a change, were: density 1% low and 5% (45 cases); Young's modulus 18% low and 21% (29 cases); index 1% high and 3% (34 cases); dielectric constant κ 3% low and 37% (76 cases); Tauc gap 13% low and 23% (31 cases, and 1 with no value). Over amorphous materials of all sorts, they were 1% high and 2% for 50 bond lengths, and 1% high and 13% for 53 coordination numbers. No formation energy or thermal conductivity was compared.", "properties": {"density": {"bar": "met", "least_change_taken_as_resolved": "12%"}, "Young's modulus": {"bar": "missed, with an error in a change of 21% (23% among films), against a bar of 11% and 64% for predicting no change", "least_change_taken_as_resolved": "26%"}, "refractive index": {"bar": "missed, with an error in a change of 4.1% among films, against a bar of 3.5% and 19% for predicting no change", "least_change_taken_as_resolved": "7%"}, "dielectric constant κ": {"bar": "missed, with an error in a change of 37% (45% among films), against a bar of 15% and 90% for predicting no change", "least_change_taken_as_resolved": "57%"}, "Tauc gap": {"bar": "missed, with an error in a change of 23%, against a bar of 9% and 39% for predicting no change", "least_change_taken_as_resolved": "26%"}, "mean bond length": {"bar": "missed, with an error in a change of 2.7% among films, against a bar of 2% and 22% for predicting no change", "least_change_taken_as_resolved": "4%"}, "mean coordination number": {"bar": "missed, with an error in a change of 13% (15% among films), against a bar of 10% and 69% for predicting no change", "least_change_taken_as_resolved": "17%"}}}, "atoms_in_the_cell": {"Al": 14, "O": 66, "Ta": 18}, "density_g_per_cm3": 6.524, "youngs_modulus_gpa": 135.391, "mean_coordination": 5.406, "mean_bond_length_angstrom": 1.922, "formation_energy_ev_per_atom": -3.1, "bulk_modulus_gpa": 105.726, "shear_modulus_gpa": 52.617, "failures": [], "structure_from_the_learned_potential": {"cubic_cell_side_angstrom": 10.691, "positions_angstrom": {"Al": [[3.656, 2.143, 3.711], [4.741, 5.195, 8.065], [7.889, 4.238, 9.779], [8.688, 1.995, 7.923], [1.172, 7.508, 4.671], [0.487, 2.931, 3.444], [7.241, 4.559, 6.947], [5.686, 2.608, 8.644], [7.794, 9.465, 7.383], [1.891, 9.557, 6.746], [1.21, 10.446, 3.51], [3.786, 2.561, 0.652], [3.835, 8.87, 4.525], [5.929, 4.443, 2.1]], "O": [[4.667, 2.902, 2.161], [2.845, 6.548, 0.952], [3.996, 4.206, 5.175], [4.799, 6.183, 9.525], [8.17, 8.87, 8.96], [5.046, 9.167, 3.299], [6.424, 4.355, 8.591], [2.236, 3.327, 3.218], [10.247, 6.9, 4.442], [7.418, 2.181, 9.267], [7.041, 2.949, 6.174], [7.72, 8.334, 0.872], [0.564, 10.233, 10.078], [1.207, 4.047, 5.814], [1.803, 2.499, 7.923], [7.349, 2.205, 2.441], [10.538, 9.715, 4.59], [5.752, 5.595, 6.588], [2.994, 1.862, 5.445], [4.287, 3.467, 7.84], [10.364, 7.849, 0.897], [8.622, 8.436, 6.246], [1.454, 7.875, 6.477], [8.535, 0.776, 0.594], [4.409, 5.382, 2.827], [2.945, 5.597, 7.542], [2.557, 10.338, 8.247], [0.617, 4.986, 1.706], [3.303, 0.879, 0.627], [8.45, 0.366, 7.038], [3.556, 9.712, 6.073], [6.54, 6.161, 1.802], [6.908, 3.849, 0.639], [4.649, 9.044, 9.314], [10.688, 7.731, 9.133], [10.625, 2.449, 1.813], [5.155, 2.354, 10.294], [2.656, 3.881, 0.594], [8.158, 8.421, 3.374], [2.381, 7.735, 9.332], [1.945, 6.201, 3.742], [0.413, 10.455, 1.909], [8.253, 6.015, 9.838], [4.024, 7.199, 5.03], [9.514, 3.705, 10.408], [1.008, 5.2, 9.501], [6.106, 9.261, 6.977], [2.722, 9.072, 0.862], [8.29, 1.012, 4.482], [1.112, 2.016, 10.37], [10.635, 5.768, 7.066], [8.347, 5.456, 5.803], [3.054, 0.418, 3.138], [0.546, 0.003, 6.905], [6.448, 4.228, 3.837], [5.274, 1.021, 7.943], [9.927, 2.278, 6.461], [8.767, 3.901, 7.803], [0.525, 1.329, 4.233], [5.28, 1.546, 4.323], [9.862, 3.812, 4.235], [5.797, 0.31, 1.224], [2.108, 8.909, 4.001], [9.946, 1.294, 8.97], [6.58, 6.878, 4.264], [5.123, 8.413, 1.054]], "Ta": [[9.995, 4.188, 6.067], [6.879, 1.811, 0.69], [1.312, 6.445, 8.065], [1.082, 8.535, 10.642], [4.026, 7.539, 10.452], [4.101, 10.252, 1.657], [0.611, 3.943, 0.146], [8.834, 7.691, 10.204], [9.796, 0.501, 5.448], [5.068, 5.723, 4.74], [4.626, 10.046, 7.748], [6.883, 2.365, 4.339], [2.498, 5.2, 2.32], [2.849, 3.353, 6.46], [8.504, 7.27, 4.864], [1.077, 0.976, 8.596], [10.383, 0.967, 0.68], [6.593, 7.894, 2.369]]}}, "structure_relaxed_by_dft": {"cubic_cell_side_angstrom": 10.609, "positions_angstrom": {"Al": [[3.685, 2.297, 3.765], [4.663, 5.081, 8.037], [7.779, 4.217, 9.754], [8.726, 1.984, 8.013], [1.184, 7.605, 4.568], [0.392, 2.88, 3.473], [7.185, 4.609, 6.932], [5.663, 2.519, 8.561], [7.677, 9.49, 7.249], [1.72, 9.533, 6.525], [1.392, 10.425, 3.541], [3.75, 2.611, 0.663], [3.873, 8.728, 4.414], [5.849, 4.471, 2.045]], "O": [[4.638, 2.922, 2.166], [2.438, 6.723, 0.905], [3.967, 4.026, 5.006], [4.613, 5.956, 9.57], [8.084, 8.694, 8.71], [5.115, 9.151, 3.271], [6.362, 4.311, 8.533], [2.127, 3.347, 3.2], [10.142, 7.022, 4.344], [7.381, 2.181, 9.253], [7.06, 3.063, 6.071], [7.598, 8.383, 0.783], [0.637, 10.025, 10.157], [1.119, 3.901, 5.761], [1.84, 2.359, 7.918], [7.369, 2.179, 2.426], [0.564, 9.612, 4.972], [5.642, 5.541, 6.555], [2.932, 1.782, 5.419], [4.289, 3.35, 7.738], [10.176, 7.718, 0.931], [8.751, 8.917, 5.943], [1.545, 7.758, 6.406], [8.441, 0.682, 0.622], [4.304, 5.412, 2.71], [2.917, 5.419, 7.402], [2.58, 10.189, 8.078], [0.515, 4.965, 1.672], [3.263, 0.936, 0.604], [8.268, 0.499, 7.115], [3.459, 9.636, 5.879], [6.493, 6.166, 1.764], [6.821, 3.83, 0.658], [4.711, 8.788, 9.056], [10.602, 7.571, 9.106], [10.473, 2.412, 1.839], [5.107, 2.345, 10.208], [2.65, 3.96, 0.594], [8.141, 8.471, 3.3], [2.38, 7.645, 9.147], [1.847, 6.14, 3.791], [0.377, 10.342, 2.075], [8.107, 5.976, 9.772], [4.026, 7.08, 4.945], [9.393, 3.687, 10.336], [0.991, 5.066, 9.329], [6.057, 9.125, 6.695], [2.793, 9.105, 0.634], [8.269, 0.888, 4.527], [1.14, 1.978, 10.415], [10.551, 5.762, 6.902], [8.269, 5.606, 5.863], [3.061, 0.544, 3.125], [0.367, 10.54, 7.169], [6.395, 4.24, 3.76], [5.298, 0.912, 7.873], [9.854, 2.191, 6.48], [8.722, 3.892, 7.779], [0.423, 1.28, 4.279], [5.309, 1.592, 4.332], [9.623, 3.742, 4.231], [5.739, 0.287, 1.184], [2.283, 8.746, 3.599], [9.922, 1.253, 9.091], [6.558, 6.89, 4.231], [5.031, 8.343, 1.051]], "Ta": [[9.846, 4.155, 6.055], [6.827, 1.779, 0.684], [1.333, 6.379, 7.93], [1.114, 8.192, 0.047], [3.997, 7.51, 10.312], [4.018, 10.207, 1.643], [0.574, 3.884, 0.132], [8.728, 7.64, 10.086], [9.738, 0.411, 5.581], [5.071, 5.593, 4.678], [4.567, 9.902, 7.534], [6.942, 2.343, 4.299], [2.367, 5.21, 2.317], [2.778, 3.266, 6.452], [8.44, 7.4, 4.834], [1.163, 0.833, 8.734], [10.297, 0.865, 0.763], [6.549, 7.904, 2.33]]}}, "run_times": ["melt and quench on the learned potential PET-MAD-S 1.6 (with VASP's single points, to correct its pressure), 6 runs (98 to 99 atoms): 3,941 to 5,619 s each on 4 vCPUs (AMD EPYC, Intel Xeon).", "r²SCAN+rVV10 relaxation in VASP, 6 runs (98 to 99 atoms): 377 to 1,003 s each on 16 vCPUs (AMD EPYC, Intel Xeon).", "r²SCAN response to a field in VASP, 4 runs (98 to 99 atoms): 983 to 2,695 s each on 16 vCPUs (AMD EPYC, Intel Xeon).", "r²SCAN+rVV10 force constants in VASP, 4 runs (98 to 99 atoms): 425 to 1,130 s each on 16 vCPUs (AMD EPYC).", "r²SCAN+rVV10 elastic constants in VASP, 6 runs (98 to 99 atoms): 780 to 1,467 s each on 16 vCPUs (AMD EPYC, Intel Xeon).", "HSE06 levels in VASP, 4 runs (98 to 99 atoms): 114 to 232 s each on 16 vCPUs (AMD EPYC, Intel Xeon).", "r²SCAN optical spectrum in VASP, 4 runs (98 to 99 atoms): 412 to 743 s each on 16 vCPUs (AMD EPYC, Intel Xeon)."]}